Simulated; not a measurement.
{"title": "Selective deposition: Ru(EtCp)₂ [bis(ethylcyclopentadienyl)ruthenium] on a layer of the inhibitor EtI [iodoethane] on bare TiN(100)", "layer": {"each_molecule_binds_by": "EtI → C₂H₅* + I*", "molecules_in_the_full_cell": 3, "molecules_per_nm2": 1.7, "note": "The layer is taken as given here, whether or not it would form and last at a process's temperature."}, "notation": "A star marks what is bound to the surface, and an inhibitor's group is written as its formula in square brackets.", "series": [{"series": "Selective deposition: Ru(EtCp)₂ [bis(ethylcyclopentadienyl)ruthenium] on a layer of EtI [iodoethane] on each surface", "what_changes": "the surface"}, {"series": "Selective deposition: each precursor on a layer of EtI [iodoethane] on bare TiN(100)", "what_changes": "the precursor"}, {"series": "Selective deposition: Ru(EtCp)₂ [bis(ethylcyclopentadienyl)ruthenium] on a layer of each inhibitor on bare TiN(100)", "what_changes": "the inhibitor"}], "method": {"slab": "The slab was cut from the bulk crystal, with 4 atomic layers. The lowest 2 are held at the bulk's places. Its pattern was then repeated in a wider cell. Learned potentials proposed the layer's packing. For this record DFT relaxed all but the 80 held atoms of the slab's 184 (Ti₈₀C₆H₁₅N₈₀I₃), in a periodic cell of 13.36 by 13.36 Å at 90° (1.78 nm²) that is 27.5 Å high. Those atoms and that height are the full layer's.", "dft": "Plane-wave PAW DFT, with a cutoff of 510 eV (around which the plane waves fade out), a 2×2 mesh of k-points shifted from Γ by 0.5 and 0.5 of a step, Gaussian smearing of 0.2 eV and a dipole correction. Each gas is one molecule in a box, at the same cutoff. Structures were converged on r²SCAN+rVV10's own forces, to 0.05 eV/Å, or at worst 0.1, unless a doubt says otherwise, by our optimiser, in which a learned potential only chooses the next point. Each energy is then a single point with a search for lower electronic states, magnetic ones included. The values in optB88-vdW and rev-vdW-DF2 are such single points on r²SCAN+rVV10's structures, and not those methods' own minima or saddles.", "search": "The structures were proposed by the potential PET-MAD (PET-MAD-S 1.6, learned from r²SCAN without spin), with D3(BJ) added. For binding, the whole precursor was dropped on the layer from up to 26 starts, and the lowest were briefly annealed with the layer. A reaction's own start counts as bound too, unless the potential's way in to it has a hump that would hinder it. A lower start behind such a hump is noted, or listed as a reaction if it binds by over 1.8 eV. Each search's energies count from the lowest, in DFT, of a few forms of the layer alone, among them any lower one that it had itself made. These reactions were searched, unless a note says otherwise: the sort that is fastest on the clean face and up to two others, at the roomiest places that the layer leaves, and the likeliest of a few sorts of attack on the inhibitor. For each, the precursor was lowered into the layer from up to 26 starts, held with its bonds half made, and annealed. The lowest structures were climbed to saddles, or scanned along those bonds. Where the top was low, the precursor was also drawn back out by stages, to look for a higher point on its way in. DFT then converged the best path's top and its products, but didn't follow the path between them. A saddle has a negative curvature in DFT along the reacting bonds, and may have soft unstable motions besides. Where none was reached, the top is a structure that springs held, without the springs' energy, which can lie above or below the true saddle. Where the way in has a top too, the values are for the one whose free energy at 500 K is estimated to be higher, and each rate takes whichever is higher by its own method and temperature. A second learned potential also annealed some of the best structures, and its structure is used where DFT found that clearly lower. A lower pose or path, or another reaction altogether, may exist.", "warnings": "The optimiser's points go through the program's interface for dynamics, which can warn of a trajectory's energy whenever the search jumps to an unrelated structure. A real change of electronic state at a given structure shows against its single point, and is then listed as a doubt.", "states": "All of these are r²SCAN+rVV10's, unless a key names another method. An atom's number is its place in the cell, and a bonded neighbour is any atom within about 1.3 times the sum of the covalent radii, which at a saddle can be a mere contact. Energies count from the surface before the step, with any arriving gas far away. The dipole is the whole cell's, and is positive where its positive end is on top. The room above a site is the mean distance to the inhibitors' nearest heavy atom from points 1.5, 3 and 4.5 Å above it, each counted up to 6 Å. Positions are those of the precursor and the atoms that hold it, with the vacuum along +z.", "rates": "Rates are by transition-state theory, from each named method's energies on r²SCAN+rVV10's structures, with a value for each temperature. The spread is the range of the methods' logarithms. rev-vdW-DF2 and optB88-vdW are close kin, so their agreement shows little. Gases are ideal, with their translation, rigid rotation, symmetry number and spin. Estimated vibrations come from a rule of ours, which turns a gas's rigid motions into soft vibrations and is fitted to calculated ones, so their prefactors are only typical ones. On 919 calculated states, most of them outside that fit, it misses the free energy's thermal part by 12% on average (about 13-fold in a rate at 280 °C), and by far more with bulky ligands, so it's shifted to match a like calculated state where there is one. For a bulky precursor that is bonded or reacting on an insulator's layer, that shift instead comes from fits of ours to how tightly its structure is held, made on about 4,000 calculated states. With each face left out in turn, they miss those states' thermal part by 5% on average (about threefold in a rate at 250 °C). They're less sure in the most crowded states, and at a top that is no saddle. On a conductor's layer the same fits are used, and are less sure, since they were made on insulators. They're corrected there by half of their mean miss on the clean face, for that precursor or else for others. Every site is taken to cover 0.2 nm², to match the calculated one, to ignore its neighbours and to trap each molecule that strikes it while it's empty. Desorption follows from that by detailed balance. “At once” marks a constant over kT/h, about 10¹³ s⁻¹, where this theory fails and no spread is given. A reaction's rate is how fast an unreacted site is converted for good, if that were its only reaction. A product can fall back until its by-product leaves, or until a further step uses it up, which is assumed to take a second. Only the time that a site spends unreacted is counted, so a rate can exceed that step's. The rate includes the wait for a molecule, so it can't exceed the collisions, and methods that all reach that limit may still differ on the barrier. Tunnelling, other conformers and a weakly bound molecule's free gliding are left out, so the spread isn't the whole error. These are single steps on an ideal face, and not rates of growth."}, "known_errors": ["This method's transition states missed our check against measurements: r²SCAN+rVV10 put 18 of 19, mostly of small molecules on silicon and metals, lower against the gas than experiments do, and was off by 0.38 eV on average (76% of their mean size, or 3.7 decades in a rate at 250 °C), and rev-vdW-DF2 by 0.30 eV (59%). A second check judged r²SCAN+rVV10's mean errors by pass marks that we fixed beforehand. Its measurements are mostly of small molecules, and its desorptions mostly of weakly bound ones, near 200 K. The 55 free-energy barriers to desorption from metals were 22% off, mostly too high, which passes, but is no better than guessing one value for all (rev-vdW-DF2 was 30% off, mostly too low, and misses). Without Au and Ag r²SCAN+rVV10's error is 32%, which would miss. The 31 on bare oxides and graphite were 18% off, which passes (rev-vdW-DF2 was 29% off, and misses). The 20 prefactors of desorption were 1.5 decades off, mostly too high, which only just passes, but is no better than guessing one value for all. The 16 free-energy barriers to a first reaction on metals were 26% off, mostly too low, which misses (rev-vdW-DF2 was 26% off, mostly too low, and misses). The 14 free-energy barriers to a layer's decomposition on metals were 51% off, mostly too high, which misses, and is no better than guessing one value for all (rev-vdW-DF2 was 50% off, and misses). The worst was four times too high, in a perfect layer that left its fragments no free site, and 3 more layers gave no value. The 10 chances that a precursor reacts at a collision were 4.2 decades off, too high in 8, which misses, and is no better than guessing one value for all (rev-vdW-DF2 was 4.0 decades off, too high in 8, and misses). About half of those references are our estimates from the dose that saturates a face, whereas the calculation is for its best site. The 12 chances that H₂ or CH₄ reacts at a collision with a metal were 1.6 decades off, too high in 12, which passes (rev-vdW-DF2 was 1.0 decades off, too high in 10, and passes). The 43 full layers' densities were 27% off, which misses. On metals the outcome was right for 42 of 43 molecules that react on heating, and 18 of 27 that leave whole, which misses. Another 5 of its slowest cases hadn't ended. No rate was checked for a precursor of Mo, Ru or Hf, on a native oxide, or for any precursor on a layer.", "The layer is one packing in a small periodic cell, on an ideal slab, and a missing molecule repeats in every cell. A real layer has a range of gaps, and boundaries and dirt, and can spread aside to make room. A co-reactant can also change it, as by hydrolysing a silane's remaining ligands. So these numbers don't say whether a real film grows. No barrier in a layer has been checked against a measurement.", "Forty cases on layers were searched again, from another seed and with twice the effort. In r²SCAN+rVV10, 76 bound states moved by 0.06 eV on average (5% of the binding), and three were lower by 0.2 to 0.9 eV. 126 reactions' tops moved by 0.15 eV (13% of their mean distance from the gas's level): 12 were lower by 0.2 to 1.3 eV, and 14 higher by 0.2 to 1.0. So the fastest rate at 250 °C moved over a hundredfold on 17 of 75 faces. Both searches share their potentials and their rules for sites, and can miss the same path.", "Outside the rates, energies are electronic ones, extrapolated to no smearing, with no zero-point, thermal or entropy terms and no spin–orbit coupling. They hold for this slab and coverage, and the slab's size wasn't varied for this case.", "These are calculated steps on ideal slabs, and no forecast of whether or where a film grows, even where the methods agree. A rule that we built on such steps called 22 of 50 published cases of selective deposition rightly (44%), where always saying “no selectivity” gets 25."], "on_the_full_layer": {"the_layer_alone": {"room_above_the_roomiest_site_Å": 4.6, "work_function_eV": 4.82, "dipole_e_Å": -2.28}, "binding": {"value": {"quantity": "adsorption energy of the whole precursor, which is negative where it binds", "eV": {"r²SCAN+rVV10": -1.62, "optB88-vdW": -1.71, "rev-vdW-DF2": -1.4}, "agreement": "The slab's 3 methods with dispersion agree on the sign, and span 0.31 eV, or 19% of r²SCAN+rVV10's value."}, "held_by": "bonding of its C to the face's Ti", "shortest_distances_Å": {"its C to the face's Ti": 2.65}, "height_of_its_Ru_above_the_undisturbed_layer's_highest_heavy_atom_Å": 1.7, "bader_charge_of_the_bound_molecule_e": 0.01}, "reactions": [{"sort": "scission of one of its C–H bonds on the face's metal atoms", "equation": "Ru(EtCp)₂ → C₁₄H₁₇Ru* + H*, by C–H scission, on the face's metal atoms", "outcome": "Its products didn't keep their bonds as DFT relaxed them."}, {"sort": "an attack at the I that anchors the inhibitor, with a ligand going to the face's Ti", "equation": "[I]* + Ru(EtCp)₂ → EtCp* + [I]Ru(EtCp)", "outcome": "Its products lie above any top that was found, so it rises to them.", "values": [{"quantity": "reaction energy with its last product in the gas, from the layer and the gas apart", "eV": {"r²SCAN+rVV10": 2.0, "optB88-vdW": 1.8, "rev-vdW-DF2": 1.99}, "agreement": "The slab's 3 methods with dispersion agree on the sign, and span 0.20 eV, or 10% of r²SCAN+rVV10's value."}], "states": [{"state": "the surface without what leaves", "energy_eV": 2.0, "lengths_Å": {"C186–Ti131": 2.45}, "bonded_neighbours_Å": {"Ti131": "N155 2.16, N149 2.19, N154 2.22, N148 2.24, C191 2.31, C192 2.33, C190 2.40, C186 2.45, C187 2.52", "C186": "H193 1.08, C187 1.41, C192 1.42, Ti131 2.45", "C187": "C186 1.41, C190 1.41, C188 1.49, Ti131 2.52", "C190": "H199 1.08, C187 1.41, C191 1.42, Ti131 2.40", "C191": "H200 1.08, C192 1.42, C190 1.42, Ti131 2.31", "C192": "H201 1.08, C186 1.42, C191 1.42, Ti131 2.33"}, "bader_charges_e": {"Ti131": 1.88, "C186": -0.14, "C187": -0.09, "C190": -0.17, "C191": -0.16, "C192": -0.16}, "work_function_eV": 4.22, "dipole_e_Å": -1.7}], "positions_Å": {"the surface without what leaves": "Ti131 8.08 10.69 12.97; C186 8.88 11.71 15.05; C187 9.41 10.40 15.09; C188 10.84 10.01 15.27; C189 11.17 9.76 16.74; C190 8.31 9.51 15.05; C191 7.11 10.27 15.03; C192 7.47 11.64 15.02; H193 9.47 12.62 15.06; H194 11.04 9.09 14.70; H195 11.50 10.79 14.87; H196 12.22 9.48 16.85; H197 10.55 8.96 17.14; H198 10.99 10.66 17.33; H199 8.36 8.43 15.09; H200 6.10 9.88 15.09; H201 6.77 12.47 15.06"}, "notes_on_the_results": {"doubts": ["In the learned potential its products didn't keep the equation's bonds while they lay together on the surface, so only their energy apart is given."]}}], "not_searched": ["The clean face's reaction Ru(EtCp)₂ → Ru(EtCp)* + EtCp* wasn't searched here.", "The clean face's reaction Ru(EtCp)₂ → C₁₄H₁₇Ru* + H*, by C–H scission, with the H going to the face's N wasn't searched here."], "rates": {"celsius": [150, 250, 350], "gas_pressure_Pa": 10, "log10_collisions_with_a_site_per_second": [4.2, 4.1, 4.1], "the_whole_molecule": {"vibrations": "estimated", "entropy_of_adsorption_J_per_mol_K_at_250_C_and_1_bar": -198, "desorption": {"log10_prefactor_per_second_at_250_C": 18.3, "arrhenius_activation_energy_eV_at_250_C": {"r²SCAN+rVV10": 1.55, "rev-vdW-DF2": 1.33, "optB88-vdW": 1.64}, "log10_rate_constant_per_second": {"r²SCAN+rVV10": [-0.3, 3.3, 5.7], "rev-vdW-DF2": [2.4, 5.4, 7.5], "optB88-vdW": [-1.3, 2.5, 5.0], "spread": [3.7, 2.9, 2.5]}}, "log10_share_of_sites_taken_if_it_did_not_react": {"r²SCAN+rVV10": [0.0, -0.1, -1.6], "rev-vdW-DF2": [0.0, -1.3, -3.4], "optB88-vdW": [0.0, 0.0, -0.9], "spread": [0.0, 1.3, 2.5]}}, "reactions": [{"equation": "[I]* + Ru(EtCp)₂ → EtCp* + [I]Ru(EtCp), where the inhibitor's group is in square brackets", "note": "Its energy rises all the way to its products, with no transition state.", "vibrations": "estimated", "log10_chance_that_a_colliding_molecule_reacts_before_it_leaves": {"r²SCAN+rVV10": [-24.9, -20.3, -17.2], "rev-vdW-DF2": [-24.8, -20.3, -17.2], "optB88-vdW": [-22.5, -18.4, -15.7], "spread": [2.4, 1.9, 1.5]}, "log10_rate_per_site_per_second": {"r²SCAN+rVV10": [-25.2, -17.1, -13.2], "rev-vdW-DF2": [-22.5, -16.2, -13.1], "optB88-vdW": [-23.8, -16.0, -11.6], "spread": [2.7, 1.1, 1.6]}}]}}, "on_the_layer_with_one_molecule_missing": {"the_layer_alone": {"room_above_the_roomiest_site_Å": 6.0, "work_function_eV": 4.41, "dipole_e_Å": -1.86}, "binding": {"value": {"quantity": "adsorption energy of the whole precursor, which is negative where it binds", "eV": {"r²SCAN+rVV10": -1.54, "optB88-vdW": -1.62, "rev-vdW-DF2": -1.34}, "agreement": "The slab's 3 methods with dispersion agree on the sign, and span 0.28 eV, or 18% of r²SCAN+rVV10's value."}, "held_by": "no bond or hydrogen bond, going by distances", "shortest_distances_Å": {"its H to the face's Ti": 2.33}, "height_of_its_Ru_above_the_undisturbed_layer's_highest_heavy_atom_Å": 1.8, "bader_charge_of_the_bound_molecule_e": -0.01}, "reactions": [{"sort": "scission of one of its C–H bonds on the face's metal atoms", "equation": "Ru(EtCp)₂ → C₁₄H₁₇Ru* + H*, by C–H scission, on the face's metal atoms", "outcome": "Its products didn't keep their bonds as DFT relaxed them."}, {"sort": "an attack at the I that anchors the inhibitor, with a ligand going to the face's Ti", "equation": "[I]* + Ru(EtCp)₂ → EtCp* + [I]Ru(EtCp)*"}], "not_searched": ["The clean face's reaction Ru(EtCp)₂ → Ru(EtCp)* + EtCp* wasn't searched here.", "The clean face's reaction Ru(EtCp)₂ → C₁₄H₁₇Ru* + H*, by C–H scission, with the H going to the face's N wasn't searched here."], "rates": {"celsius": [150, 250, 350], "gas_pressure_Pa": 10, "log10_collisions_with_a_site_per_second": [4.2, 4.1, 4.1], "the_whole_molecule": {"vibrations": "estimated", "entropy_of_adsorption_J_per_mol_K_at_250_C_and_1_bar": -198, "desorption": {"log10_prefactor_per_second_at_250_C": 18.2, "arrhenius_activation_energy_eV_at_250_C": {"r²SCAN+rVV10": 1.43, "rev-vdW-DF2": 1.23, "optB88-vdW": 1.51}, "log10_rate_constant_per_second": {"r²SCAN+rVV10": [1.2, 4.5, 6.7], "rev-vdW-DF2": [3.6, 6.4, 8.3], "optB88-vdW": [0.3, 3.7, 6.0], "spread": [3.3, 2.7, 2.3]}}, "log10_share_of_sites_taken_if_it_did_not_react": {"r²SCAN+rVV10": [0.0, -0.5, -2.6], "rev-vdW-DF2": [-0.1, -2.3, -4.2], "optB88-vdW": [0.0, -0.1, -1.9], "spread": [0.1, 2.2, 2.3]}}, "reactions": [{"equation": "[I]* + Ru(EtCp)₂ → EtCp* + [I]Ru(EtCp)*, where the inhibitor's group is in square brackets", "note": "By r²SCAN+rVV10 at 150 °C its product mostly falls back, so its rate rests on the assumed further step, and would be higher if that is quicker.", "vibrations": "estimated", "over_its_transition_state_from_the_bound_molecule": {"log10_prefactor_per_second_at_250_C": 13.6, "arrhenius_activation_energy_eV_at_250_C": {"r²SCAN+rVV10": 1.97, "rev-vdW-DF2": 1.93, "optB88-vdW": 1.89}, "log10_rate_constant_per_second": {"r²SCAN+rVV10": [-9.8, -5.3, -2.3], "rev-vdW-DF2": [-9.4, -5.0, -2.0], "optB88-vdW": [-8.8, -4.5, -1.6], "spread": [1.0, 0.8, 0.7]}}, "log10_reverse_rate_constant_per_second": {"r²SCAN+rVV10": [4.5, 6.1, 7.2], "rev-vdW-DF2": [4.7, 6.3, 7.4], "optB88-vdW": [4.8, 6.3, 7.4], "spread": [0.3, 0.2, 0.2]}, "log10_rate_of_first_reaching_its_product_per_site_per_second": {"r²SCAN+rVV10": [-9.8, -5.8, -4.9], "rev-vdW-DF2": [-9.5, -7.3, -6.2], "optB88-vdW": [-8.8, -4.7, -3.6], "spread": [1.0, 2.6, 2.6]}, "log10_rate_per_site_per_second": {"r²SCAN+rVV10": [-14.3, -12.0, -12.1], "rev-vdW-DF2": [-14.2, -13.6, -13.6], "optB88-vdW": [-13.6, -11.0, -11.0], "spread": [0.7, 2.6, 2.6]}}]}}, "run_times": ["annealing of the layer with the learned potential PET-MAD and D3(BJ), 2 runs (176 to 184 atoms): 499 to 876 s each on 16 vCPUs (AMD EPYC).", "search for the precursor's poses on the layer with the learned potential PET-MAD and D3(BJ), 2 runs (209 to 217 atoms): 934 to 1,212 s each on 16 vCPUs (AMD EPYC).", "search for the precursor's reaction in the layer with the learned potential PET-MAD and D3(BJ), 4 runs (209 to 217 atoms): 2,396 to 4,251 s each on 16 vCPUs (AMD EPYC).", "r²SCAN+rVV10 relaxation of a molecule in the DFT code, with the learned potential PET-MAD choosing the steps (33 atoms): 253 s on 16 vCPUs (AMD EPYC).", "r²SCAN+rVV10 single point of a molecule in the DFT code, with a search for lower electronic states (33 atoms): 33 s on 16 vCPUs (AMD EPYC).", "r²SCAN+rVV10 relaxation, with the learned potential PET-MAD choosing the steps, 13 runs (176 to 217 atoms): 122 to 1,875 s each on 16 vCPUs (AMD EPYC, Intel Xeon).", "anneals by molecular dynamics, and relaxations with a learned potential, and not DFT, 4 runs (209 to 217 atoms): 98 to 147 s each on one shared H100.", "a run of the DFT code that needed more memory, 2 runs (209 to 217 atoms): 1,017 to 1,086 s each on 16 vCPUs (AMD EPYC, Intel Xeon).", "r²SCAN+rVV10 single point, with a search for lower electronic states, 2 runs (209 to 217 atoms): 548 to 556 s each on 32 vCPUs (AMD EPYC).", "r²SCAN+rVV10 single point, with a search for lower electronic states, 7 runs (176 to 217 atoms): 1,031 to 2,066 s each on 16 vCPUs (AMD EPYC, Intel Xeon).", "r²SCAN+rVV10 held relaxation, with the learned potential PET-MAD choosing the steps, 2 runs (217 atoms): 413 to 1,024 s each on 16 vCPUs (AMD EPYC, Intel Xeon).", "r²SCAN+rVV10 relaxation of a molecule in the DFT code, with the learned potential PET-MAD choosing the steps, 2 runs (18 atoms): 63 to 132 s each on 8 vCPUs (Intel Xeon).", "r²SCAN+rVV10 single point of a molecule in the DFT code, with a search for lower electronic states, 2 runs (18 atoms): 104 to 108 s each on 8 vCPUs (Intel Xeon).", "rev-vdW-DF2 single point, with a search for lower electronic states, 9 runs (176 to 217 atoms): 427 to 1,240 s each on 16 vCPUs (AMD EPYC, Intel Xeon).", "optB88-vdW single point, with a search for lower electronic states, 9 runs (176 to 217 atoms): 566 to 2,203 s each on 16 vCPUs (AMD EPYC, Intel Xeon).", "rev-vdW-DF2 single point of a molecule in the DFT code, with a search for lower electronic states (33 atoms): 31 s on 16 vCPUs (Intel Xeon).", "optB88-vdW single point of a molecule in the DFT code, with a search for lower electronic states (33 atoms): 23 s on 16 vCPUs (AMD EPYC).", "rev-vdW-DF2 single point of a molecule in the DFT code, with a search for lower electronic states, 2 runs (18 atoms): 25 to 60 s each on 8 vCPUs (AMD EPYC, Intel Xeon).", "optB88-vdW single point of a molecule in the DFT code, with a search for lower electronic states, 2 runs (18 atoms): 24 to 62 s each on 8 vCPUs (AMD EPYC, Intel Xeon).", "r²SCAN+rVV10 search for a saddle in the DFT code, with the learned potential PET-MAD choosing the steps, 2 runs (209 atoms): 2,368 to 4,091 s each on 16 vCPUs (AMD EPYC, Intel Xeon)."]}